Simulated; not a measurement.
{"formula": "Sr3SbBO3", "space_group": "P6_3/mmc", "property": "point defect", "of": {"defect": "Be on B's site"}, "method": {"name": "r²SCAN supercell at one k-point, searched from several starting structures in PBEsol, corrected for its size, and set against HSE06's band edges", "program": "VASP 6.6.1, with our DFT code for the band edges and the permittivity, and pydefect 0.10.1 for the correction", "known_error": "Twenty-four acceptors' levels were 0.26 eV from measured ones on average, and mostly too deep, and localised holes were up to 0.8 eV too deep; formation energies were 0.5 eV off for Schottky and Frenkel pairs, nearly all in halides, and a like calculation of neutral oxygen vacancies was 0.8 eV off."}, "notes": ["Charges from +1 to −1 were calculated, in a supercell of 64 atoms whose images lie 10.7 Å apart. There, at one mean-value k-point, away from Γ, VASP relaxed seven defect structures with PBEsol, and then, with r²SCAN, the best at each charge that the defect held. A relaxation stops, often at its first step in the second functional, once it is predicted to gain under 4 meV more in the first or 8 meV in the second, and that gain is counted. One that runs out of steps may have up to 50 meV left. The size correction (after Kumagai and Oba) uses a static permittivity of 10.4 to 11.3 by axis.", "The remaining notes are on the crystal's structure and ground state.", "The gap in r²SCAN is typically 20 to 30% too narrow, by our tests.", "With spin–orbit coupling a gap in r²SCAN is usually too narrow, so it needn't be nearer the real one than the gap without."], "caution": "Some of these results are doubtful; see the notes after them.", "structure": {"cell": {"a": 5.344, "c": 13.673}, "sites": [["Sr", "2b", 0, 0, 0.25], ["Sr", "4f", "1/3", "2/3", 0.6112], ["Sb", "2a", 0, 0, 0], ["B", "2c", "1/3", "2/3", 0.25], ["O", "6h", 0.4829, 0.9658, 0.25]], "relaxed_in": "r²SCAN", "starting_structure": "a calculated one, made by putting other elements into a structure from the Materials Project or the Crystallography Open Database and relaxing it with the learned potential PET-OMat"}, "values": {"host_band_gap_eV": 2.93, "stable_charges": [0, -1], "further_charges_may_be_stable": true, "transition_levels": [{"charges": "0/-1", "above_valence_band_eV": 0.64, "below_conduction_band_eV": 2.29, "kind": "hole localised at the defect"}], "formation_energy_with_fermi_level_at_valence_band_top_eV": {"0": 0.74, "-1": 1.38}, "formation_energy_with_fermi_level_in_mid_gap_eV": -0.09, "growth_for_these_energies": {"favours_the_defect": "most", "chemical_potentials_from_elements_at_0_K_eV": {"Be": -2.16, "B": -2.62}, "in_equilibrium_with": ["solid SrO from the Materials Project", "solid SrSb (structure by analogy)", "solid SrBe₃O₄ from the Materials Project"]}, "unpaired_electrons": {"0": 1, "-1": 0}, "capture_of_a_carrier": {"charge_before": 0, "captures": "electron", "zero_phonon_line_eV": 2.29, "relaxation_energy_eV": 0.36, "mean_phonon_energy_meV": 36, "huang_rhys_factor": 10.0, "classical_barrier_to_nonradiative_capture_eV": 2.56, "emission_peak_if_radiative_eV": 1.93, "emission_width_at_300_K_eV": 0.35}}, "ground_state": {"method": "r²SCAN", "program": "our DFT code", "energy_above_hull_meV_per_atom": 0, "magnetic_order": "none"}, "notes_on_the_results": {"notes": ["Aligned by the mean electrostatic potential, HSE06's valence-band top lies 0.24 eV below r²SCAN's, and its conduction-band bottom 0.12 eV above r²SCAN's, whose gap is 2.57 eV with the supercell's settings. These values leave out spin–orbit coupling, which narrows the ground state's gap by 0.15 eV. Unless it is said below, a deep level stays put while those edges move, so its depth changes by that edge's shift.", "At the level (0/−1) the hole is localised on and around one Sb (one with 8 Sr neighbours). Its energy is taken from the orbital that it empties, in the distorted cell with that orbital filled, since r²SCAN would spread it out, and moves with the valence-band top from r²SCAN to HSE06. It isn't known whether the defect can turn positive, since no starting structure put a second hole into the first one's distortion.", "At a charge of −1, it has 3 O at 1.53 Å, where B had 3 O at 1.38 Å. At a charge of 0 the defect has the localised hole. 36% of its orbital is on one Sb, with 34% on another Sb, 5.3 Å away. The first Sb's 8 bonds to Sr, of 3.40 to 3.46 Å, lengthen by 0.05 Å.", "At a charge of 0 the defect can capture an electron from the conduction-band bottom, which frees 2.29 eV. The atoms then move, by 2.3 amu^½ Å in mass-weighted distance, and give 0.36 eV to phonons, so the emission peaks at 1.93 eV. Of that relaxation, 0.16 eV is the correction for the cell's size, mostly for the ions' polarisation beyond it. The motion and its forces are only those within the cell. By the forces that set off that motion, the phonons' mean energy is 36 meV, and so the Huang–Rhys factor is 10.0. That makes the band 0.27 eV wide at half its height in the cold, and 0.35 eV at 300 K. The two states' parabolas cross 2.6 eV up, which is the classical barrier to capture without light. Any error in HSE06's gap passes into these energies. Stiff modes rule the phonons' mean energy, so the Huang–Rhys factor is a lower bound. In our tests in GaN, this method's emission peaks were 0.15 to 0.9 eV too low.", "By this method a hole also traps itself in the perfect crystal, by 0.32 eV, so no more than the rest of its depth binds it to the defect.", "O₂ is taken as no richer than at 1000 K and 1 bar, and all else is at 0 K. With the Fermi level less than 1.55 eV below the conduction-band bottom its energy is below zero, so it would form until it had pushed the Fermi level back.", "Only the nearest neighbours are listed, so longer bonds may be left out. HSE06 often makes so wide a gap too narrow, by a few tenths of an eV or, in the widest, by over 2 eV, so levels may lie further from one edge or both than is given, and one just inside the true gap may be missed. The edges' error also passes into the formation energies of charged states, and of those with a shallow or localised carrier."]}, "run_times": {"this_property": ["Our DFT code, r²SCAN single point (16 atoms, 50 k-points): 6 s on 4 vCPUs (AMD EPYC 9R45).", "Our DFT code, HSE06 single point with band energies (16 atoms, 50 k-points, bands at 3 k-points): 56 s on 16 vCPUs (AMD EPYC).", "Our DFT code, r²SCAN single point with band energies (16 atoms, 108 k-points, bands at 4 k-points): 11 s on 4 vCPUs (Intel Xeon Platinum 8375C).", "Our DFT code, r²SCAN DFPT Γ-point phonons, permittivity and Born charges with their ground state (16 atoms, 50 k-points, further k-points of its own for the field's response): 5.2 min on 4 vCPUs (Intel Xeon Platinum 8175M).", "pydefect, finite-size charge corrections, 10 runs: 2 to 4 s each on 4 vCPUs (AMD EPYC), summing to 26 s.", "Its runs, timed or not, include those on the perfect crystal, and any on an element, but not those behind its hull of competing phases."]}}